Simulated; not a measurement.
{"formula": "ZnInAsTe", "space_group": "R3m", "property": "point defect", "of": {"defect": "As on Te's site"}, "method": {"name": "HSE06 supercell at one k-point, with the atoms held where r²SCAN+rVV10 left them after a search in PBEsol, and corrected for its size", "program": "VASP 6.6.1, with our DFT code for the band gap and the permittivities, and pydefect 0.10.1 for the correction", "known_error": "This sort of defect wasn't checked systematically, but donors' levels deeper than 0.1 eV were 0.3 eV from measured ones on average, and anion vacancies' 0.5 eV."}, "notes": ["Charges from +1 to −1 were calculated, in a supercell of 48 atoms whose images lie 11.4 Å apart. There, at one mean-value k-point, away from Γ, VASP relaxed nine defect structures with PBEsol, and then, with r²SCAN+rVV10, the best at each charge that the defect held. A relaxation stops, often at its first step in the second functional, once it is predicted to gain under 4 meV more in the first or 8 meV in the second, and that gain is counted. One that runs out of steps may have up to 50 meV left. The size correction (after Kumagai and Oba) uses a static permittivity of 12.9.", "Only the nearest neighbours are listed, so longer bonds may be left out.", "A shallow level's depth isn't the hybrid's own, since the model takes its mass and permittivity from the study in r²SCAN.", "The remaining notes are on the crystal's structure and ground state.", "Without spin–orbit coupling, a narrow gap in r²SCAN+rVV10 of a compound of Sb, Te, Hg or Tl can be too wide as well as too narrow.", "With spin–orbit coupling a gap in r²SCAN+rVV10 is usually too narrow, so it needn't be nearer the real one than the gap without."], "caution": "Some of these results are doubtful; see the notes after them.", "values": {"host_band_gap_eV": 1.01, "stable_charges": [0, -1], "transition_levels": [{"charges": "0/-1", "above_valence_band_eV": 0.04, "below_conduction_band_eV": 0.98, "kind": "shallow acceptor"}]}, "structure": {"cell": {"a": 4.303, "c": 21.095}, "sites": [["Zn", "3a", 0, 0, 0], ["In", "3a", 0, 0, 0.4875], ["As", "3a", 0, 0, 0.1149], ["Te", "3a", 0, 0, 0.6227]], "relaxed_in": "r²SCAN+rVV10", "starting_structure": "a calculated one, made by putting other elements into a structure from the Materials Project or the Crystallography Open Database and relaxing it with the learned potential PET-OMat"}, "ground_state": {"method": "r²SCAN+rVV10", "program": "our DFT code", "energy_above_hull_meV_per_atom": 10, "magnetic_order": "none"}, "notes_on_the_results": {"notes": ["VASP then ran HSE06 on two of the defect's structures and on the perfect cell, with the atoms held. Those are the states that were stable in r²SCAN or might become so, and the hybrid hasn't tested any other charge. The valence-band top is the perfect cell's highest level, moved by r²SCAN's step from its k-point to the true top, and the gap of 1.0 eV is HSE06's by our DFT code. These values leave out spin–orbit coupling, which narrows the ground state's gap by 0.19 eV.", "As the Fermi level rises through the gap, the defect's charge goes from 0 to −1. (0/−1) is shallow: no deeper state of its hole was found, and a hydrogen-like model with a calculated band mass of 0.43 free-electron masses binds it by roughly 0.035 eV. No positive state was found to be stable in the gap.", "Counting from the valence-band top, the study from r²SCAN+rVV10's energies, in the same gap, has (0/−1) shallow, about 0.035 eV from the valence-band top by a hydrogen-like model.", "At a charge of −1, it has 3 Zn at 2.42 Å and 1 In at 2.61 Å, where Te had 3 Zn at 2.65 Å and 1 In at 2.85 Å.", "In HSE06 some of the charge is in a band at a charge of 0, so that state is left out.", "These further numbers aren't settled. A state at a charge of 0 isn't counted, since some of the charge is in a band. If it is counted, then by HSE06's own states, at 0 and −1, (0/−1) lies 0.22 eV above the valence-band top. The energy of so spread a hole depends on the cell. At its one k-point, the perfect crystal's highest filled level lies 0.09 eV below the valence-band top, and the hole gains up to 0.10 eV by exchange with itself."]}, "run_times": {"this_property": ["Our DFT code, r²SCAN single point, 2 runs (4 atoms): 5 s (108 k-points) and 6 s (392 k-points) on 4 vCPUs.", "Our DFT code, r²SCAN single point with band energies, 5 runs (4 atoms, 196 k-points): from 7 s (bands at 4 k-points) to 19 s (bands at 150 k-points) on 4 vCPUs, summing to 52 s.", "Our DFT code, HSE06 single point with band energies (4 atoms, 196 k-points, bands at 2 k-points): 53 s on 16 vCPUs (AMD EPYC).", "Our DFT code, r²SCAN DFPT Γ-point phonons, permittivity and Born charges with their ground state (4 atoms, 392 k-points, further k-points of its own for the field's response): 73 s on 16 vCPUs (AMD EPYC).", "pydefect, finite-size charge corrections, 9 runs: 2 s each on 4 vCPUs, summing to 18 s.", "Its runs, timed or not, include those on the perfect crystal, and the semilocal search for the defect's structures."]}}